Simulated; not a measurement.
{"subject": "A step of wet etching: the Ge–Sn bond of Ge(OH)₃–SnH₃, attacked in water by water, with 3 further water molecules", "context": "The cluster is a free molecule that stands for one site of GeSn, with no lattice to hold it. The etchant is met in rinses and every aqueous bath. Clusters and etchants are crossed systematically, so this needn't be a workable etch, and one step's rate isn't a film's etch rate.", "cluster_smiles": "[OH][Ge:1]([OH])([OH])[SnH3:2]", "etchant_smiles": "[OH2:3]", "numbered_atoms": "1 is the centre, 2 leaves it, and 3 or an atom like it attacks. Protons on N, O, S and halogens are free to move, so the names are of the starting forms.", "total_charge": 0, "method": {"search": "A learned potential (OrbMol-v2), with a correction for the solvent that we fitted to DFT, searched at random for the complexes, intermediates and saddles, with protons passing directly or by way of the other molecules. It kept only paths on which the named etchant breaks the named bond, though a water may bind the centre too, and which leave the cluster's other bonds whole. So an attack by another of the molecules, on another bond or on a capping group may be faster. Most of that search ran on a quicker network that we taught to copy the potential, which then refined the lowest. All structures are closed shells, so no path by way of radicals, or of the solid's own electrons and holes, was searched.", "structures_and_vibrations": "B3LYP-D4 in PySCF, in a C-PCM continuum of water with SMD's radii (but at least 2 Å for metals), then converged the lowest candidates, followed each saddle downhill to both its ends by relaxations in short steps, and gave the vibrations, by differences of its forces. Its basis is def2-SVP on H to F, and def2-TZVP on heavier atoms without the main groups' f functions, with diffuse functions on N, chalcogens and halogens. Every structure, vibration and energy here is from DFT or beyond. ", "energies": "Final energies are single points by PySCF, in the def2-TZVPD basis with density fitting, in SMD's continuum of water at 25 °C, with SMD18's radii for Br and I and at least 2 Å for each metal. Elements past Kr have def2's scalar-relativistic core potentials, and there is no other relativity, no spin–orbit coupling and no counterpoise correction. The second continuum is C-PCM, with 1.2 times the van der Waals radii (1.32 Å for H, and at least 2.4 Å for metals) and no surface tensions. The values in a vacuum are on the same structures. There most ions with two or more negative charges don't bind their last electrons, which only the basis holds in. CCSD(T) is a composite estimate of its basis limit in a vacuum, with ωB97M-V's solvation energy added: Hartree–Fock in quadruple zeta, MP2's correlation extrapolated from triple and quadruple zeta (both by PySCF), and Psi4's DLPNO-CCSD(T) less its local MP2 in triple zeta, with its normal cut-offs, but for a tight one on pairs and looser ones on triples. The bases are jun-cc-pV(n+d)Z for H, B to F and Al to Cl, cc-pwCVnZ for the d block, and aug-cc-pwCVnZ less its highest diffuse shell for the heavier p block, with core potentials from Cu on. The d block's outer cores and the heavier p block's d shells are correlated, and other cores are frozen. On 14 small reactions of ours, the local approximation was 0.014 eV (0.6% of their mean size) from canonical CCSD(T) on average, and at most 0.04 eV (3%), and bound every complex a little too weakly.", "charges_and_bond_orders": "Charges, Wiberg's bond orders (both in intrinsic atomic orbitals) and frontier levels are ωB97M-V's in SMD. Atoms are numbered by their lines in that point's own structure, and angles are in degrees.", "free_energies": "A free energy adds to each method's energy the zero-point and thermal terms of a rigid rotor and harmonic oscillator, with Grimme's free-rotor entropy for soft modes, at 1 mol/L. Each state is the lowest arrangement that was found for it, with no symmetry number or entropy of conformers, so values are for one bond. Changes of conformer and of hydrogen bonds, the moves of protons away from an intermediate's centre or within the reactants' and products' complexes, and a metal's uptake of water are all taken to be fast.", "barriers_and_rates": "The barrier is the largest rise in free energy along the path, from the separate reactants, their complex, or any intermediate that is reached before that rise's top. B3LYP-D4, with estimated thermal terms, judges which minima off the path are so reached. But where such a minimum seemed deep enough to raise the barrier, and its way in lay within about 30 kJ/mol of that top, ωB97M-V at 25 °C settles it for all methods. Every method's barrier is along the path that is lowest by ωB97M-V, which needn't be its own lowest. Rates are Eyring's, with no tunnelling or recrossing. The continuum is that of pure water at 25 °C at every temperature, which is a rough stand-in for a hot or concentrated bath, and its own entropy is counted in the energy. Bringing molecules together costs a gas's entropy here, so a barrier from the separate reactants probably grows too fast with temperature, by roughly 15 kJ/mol in 100 K, and these rates give no reliable activation energy."}, "known_errors": "These calculations missed their check against measurements, in every method. On 31 measured rates of molecules in water, ωB97M-V's barriers are 13 kJ/mol (17%) off on average, which is over a hundredfold in rate. It orders 49 of 53 clearly different pairs of molecules' rates rightly, but its differences are about as far off as the measured ones are large. Against 19 etch rates of Si, Ge and their compounds, each taken as one site's barrier, it's 27 kJ/mol (30%) off, and orders only 16 of 21 clear pairs rightly, so it doesn't predict selectivities. Its 22 activation energies are 30 kJ/mol (51%) too low on average. No molecule tested an oxidation, fluoride's attack on Si, or any bond of Si or Ge but Si–O, and nothing tested HfO₂, ZrO₂, a low-k film or any III–V compound but AlN. In our own tests, three new searches in place of the one, with an earlier and less thorough way of following them up, moved 102 barriers by 4 kJ/mol (6%) on average, 13 of them by over 10, and by at most 26. Converging and vibrating the structures again in a triple-zeta basis on every atom moved 21 smaller cases' barriers by 1.2 kJ/mol (1.4%) on average, and by at most 4. The forces leave out the grid's response. Adding it, on a finer grid, moved 34 structures' free energies by 0.3 kJ/mol on average (0.4% of a typical barrier), and by at most 3.", "separate_reactants": {"about": "The zero of every level is the cluster alone at 1 mol/L, and the etchant together with its waters at 13.8 mol/L, which is pure water's 55.3 shared among such clusters, each in the continuum.", "cluster": {"centre": "Ge2", "centre's_charge": 1.27, "centre's_neighbours": [{"atoms": "Ge2–Sn5", "group": "SnH₃, which leaves", "length_ang": 2.63, "bond_order": 0.86, "charge": 0.58}, {"atoms": "Ge2–O1", "group": "OH", "length_ang": 1.817, "bond_order": 0.73, "charge": -0.89, "hydrogen_bonds_accepted": 0, "angle_from_the_leaving_atom": 115}, {"atoms": "Ge2–O3", "group": "OH", "length_ang": 1.804, "bond_order": 0.75, "charge": -0.89, "hydrogen_bonds_accepted": 0, "angle_from_the_leaving_atom": 118}, {"atoms": "Ge2–O4", "group": "OH", "length_ang": 1.81, "bond_order": 0.74, "charge": -0.89, "hydrogen_bonds_accepted": 0, "angle_from_the_leaving_atom": 117}], "highest_filled_eV": -9.668, "lowest_empty_eV": 0.619}, "etchant_with_its_waters": {"molecules": "4 H₂O", "highest_filled_eV": -11.552}}, "mechanism": "associative: the centre takes a new group, and the bond breaks afterwards", "lowest_path_found": [{"point": "the reactants' complex", "molecules": "GeSnH₆O₃ + 4 H₂O", "free_energy_at_25_C_kJ_per_mol": {"ωB97M-V": 16.6, "PBE0-D3(BJ)": 12.6, "r²SCAN-D4": 11.7, "LC-ωPBE-D3(BJ)": 16.3, "ωB97M-V in C-PCM": 11.7}, "energy_without_thermal_terms_by_ωB97M-V_kJ_per_mol": -35.7, "centre": "Ge2", "centre's_charge": 1.24, "centre's_neighbours": [{"atoms": "Ge2–Sn5", "group": "SnH₃, which leaves", "length_ang": 2.623, "bond_order": 0.88, "charge": 0.59}, {"atoms": "Ge2–O1", "group": "OH", "length_ang": 1.814, "bond_order": 0.74, "charge": -0.87, "hydrogen_bonds_accepted": 1, "angle_from_the_leaving_atom": 110}, {"atoms": "Ge2–O3", "group": "OH", "length_ang": 1.809, "bond_order": 0.74, "charge": -0.86, "hydrogen_bonds_accepted": 1, "angle_from_the_leaving_atom": 116}, {"atoms": "Ge2–O4", "group": "OH", "length_ang": 1.808, "bond_order": 0.76, "charge": -0.88, "hydrogen_bonds_accepted": 0, "angle_from_the_leaving_atom": 119}]}, {"point": "saddle 1", "what": "Between the two ends of its descents, Ge2–O9 forms, H17 moves from O9 to O6 and H20 moves from O6 to O8.", "unstable_mode_per_cm": "745i", "that_mode_mostly_changes": ["O8–H20", "O6–H20"], "free_energy_at_25_C_kJ_per_mol": {"ωB97M-V": 90.7, "PBE0-D3(BJ)": 80.9, "r²SCAN-D4": 66.6, "LC-ωPBE-D3(BJ)": 89.8, "ωB97M-V in C-PCM": 86.7}, "energy_without_thermal_terms_by_ωB97M-V_kJ_per_mol": 36.9, "note": "By ωB97M-V, with the thermal terms, it lies under a neighbouring minimum, and so is no barrier from that side.", "centre": "Ge2", "centre's_charge": 1.25, "centre's_neighbours": [{"atoms": "Ge2–Sn5", "group": "SnH₃, which leaves", "length_ang": 2.632, "bond_order": 0.87, "charge": 0.51}, {"atoms": "Ge2–O1", "group": "OH", "length_ang": 1.862, "bond_order": 0.64, "charge": -0.84, "hydrogen_bonds_accepted": 1, "angle_from_the_leaving_atom": 121}, {"atoms": "Ge2–O3", "group": "OH", "length_ang": 1.841, "bond_order": 0.68, "charge": -0.84, "hydrogen_bonds_accepted": 1, "angle_from_the_leaving_atom": 125}, {"atoms": "Ge2–O4", "group": "OH", "length_ang": 1.916, "bond_order": 0.58, "charge": -0.95, "hydrogen_bonds_accepted": 0, "angle_from_the_leaving_atom": 98}, {"atoms": "Ge2–O9", "group": "OH", "length_ang": 2.013, "bond_order": 0.46, "charge": -0.86, "hydrogen_bonds_accepted": 1, "angle_from_the_leaving_atom": 92}], "other_changing_bonds": [{"atoms": "O6–H17", "length_ang": 1.065, "bond_order": 0.59}, {"atoms": "O6–H20", "length_ang": 1.215, "bond_order": 0.42}, {"atoms": "O8–H20", "length_ang": 1.206, "bond_order": 0.42}, {"atoms": "O9–H17", "length_ang": 1.432, "bond_order": 0.26}]}, {"point": "intermediate 1", "what": "an adduct", "molecules": "GeSnH₇O₄⁻ + H₃O⁺ + 2 H₂O", "free_energy_at_25_C_kJ_per_mol": {"ωB97M-V": 94.9, "PBE0-D3(BJ)": 87.2, "r²SCAN-D4": 74.7, "LC-ωPBE-D3(BJ)": 96.2, "ωB97M-V in C-PCM": 91.2}, "energy_without_thermal_terms_by_ωB97M-V_kJ_per_mol": 32.4, "centre": "Ge2", "centre's_charge": 1.26, "centre's_neighbours": [{"atoms": "Ge2–Sn5", "group": "SnH₃, which leaves", "length_ang": 2.633, "bond_order": 0.87, "charge": 0.51}, {"atoms": "Ge2–O1", "group": "OH", "length_ang": 1.866, "bond_order": 0.63, "charge": -0.82, "hydrogen_bonds_accepted": 1, "angle_from_the_leaving_atom": 123}, {"atoms": "Ge2–O3", "group": "OH", "length_ang": 1.854, "bond_order": 0.66, "charge": -0.85, "hydrogen_bonds_accepted": 1, "angle_from_the_leaving_atom": 123}, {"atoms": "Ge2–O4", "group": "OH", "length_ang": 1.924, "bond_order": 0.56, "charge": -0.96, "hydrogen_bonds_accepted": 0, "angle_from_the_leaving_atom": 97}, {"atoms": "Ge2–O9", "group": "OH", "length_ang": 1.971, "bond_order": 0.51, "charge": -0.88, "hydrogen_bonds_accepted": 1, "angle_from_the_leaving_atom": 94}]}, {"point": "saddle 2", "what": "Between the two ends of its descents, Ge2–Sn5 breaks.", "unstable_mode_per_cm": "45i", "that_mode_mostly_changes": ["Ge2–Sn5"], "free_energy_at_25_C_kJ_per_mol": {"ωB97M-V": 129.9, "PBE0-D3(BJ)": 119.9, "r²SCAN-D4": 111.9, "LC-ωPBE-D3(BJ)": 141.1, "ωB97M-V in C-PCM": 126.0}, "energy_without_thermal_terms_by_ωB97M-V_kJ_per_mol": 78.2, "centre": "Ge2", "centre's_charge": 1.73, "centre's_neighbours": [{"atoms": "Ge2–Sn5", "group": "SnH₃, which leaves", "length_ang": 3.569, "bond_order": 0.16, "charge": -0.19}, {"atoms": "Ge2–O1", "group": "OH", "length_ang": 1.794, "bond_order": 0.73, "charge": -0.83, "hydrogen_bonds_accepted": 1, "angle_from_the_leaving_atom": 79}, {"atoms": "Ge2–O3", "group": "OH", "length_ang": 1.778, "bond_order": 0.79, "charge": -0.85, "hydrogen_bonds_accepted": 0, "angle_from_the_leaving_atom": 79}, {"atoms": "Ge2–O4", "group": "OH", "length_ang": 1.79, "bond_order": 0.73, "charge": -0.84, "hydrogen_bonds_accepted": 1, "angle_from_the_leaving_atom": 176}, {"atoms": "Ge2–O6", "group": "OH", "length_ang": 1.797, "bond_order": 0.72, "charge": -0.81, "hydrogen_bonds_accepted": 1, "angle_from_the_leaving_atom": 79}]}, {"point": "intermediate 2", "what": "an intermediate with the bond broken and a new group on the centre", "molecules": "GeH₄O₄ + SnH₃⁻ + H₃O⁺ + 2 H₂O", "free_energy_at_25_C_kJ_per_mol": {"ωB97M-V": 126.0, "PBE0-D3(BJ)": 111.0, "r²SCAN-D4": 100.8, "LC-ωPBE-D3(BJ)": 140.5, "ωB97M-V in C-PCM": 128.3}, "energy_without_thermal_terms_by_ωB97M-V_kJ_per_mol": 67.0, "centre": "Ge2", "centre's_charge": 1.79, "centre's_neighbours": [{"atoms": "Ge2–Sn5", "group": "SnH₃, which leaves", "length_ang": 4.166, "bond_order": 0, "charge": -0.07}, {"atoms": "Ge2–O1", "group": "OH", "length_ang": 1.785, "bond_order": 0.74, "charge": -0.84, "hydrogen_bonds_accepted": 1, "angle_from_the_leaving_atom": 72}, {"atoms": "Ge2–O3", "group": "OH", "length_ang": 1.771, "bond_order": 0.79, "charge": -0.82, "hydrogen_bonds_accepted": 1, "angle_from_the_leaving_atom": 177}, {"atoms": "Ge2–O4", "group": "OH", "length_ang": 1.79, "bond_order": 0.73, "charge": -0.82, "hydrogen_bonds_accepted": 1, "angle_from_the_leaving_atom": 74}, {"atoms": "Ge2–O9", "group": "OH", "length_ang": 1.768, "bond_order": 0.81, "charge": -0.86, "hydrogen_bonds_accepted": 0, "angle_from_the_leaving_atom": 72}]}, {"point": "saddle 3", "what": "Between the two ends of its descents, H17 moves from O6 to Sn5.", "unstable_mode_per_cm": "1281i", "that_mode_mostly_changes": ["O6–H17", "Sn5–H17"], "free_energy_at_25_C_kJ_per_mol": {"ωB97M-V": 136.9, "PBE0-D3(BJ)": 126.8, "r²SCAN-D4": 116.0, "LC-ωPBE-D3(BJ)": 140.1, "ωB97M-V in C-PCM": 135.1}, "energy_without_thermal_terms_by_ωB97M-V_kJ_per_mol": 100.0, "centre": "Ge2", "centre's_charge": 1.78, "centre's_neighbours": [{"atoms": "Ge2–Sn5", "group": "SnH₃, which leaves", "length_ang": 4.294, "bond_order": 0, "charge": 0.11}, {"atoms": "Ge2–O1", "group": "OH", "length_ang": 1.788, "bond_order": 0.73, "charge": -0.85, "hydrogen_bonds_accepted": 1, "angle_from_the_leaving_atom": 85}, {"atoms": "Ge2–O3", "group": "OH", "length_ang": 1.769, "bond_order": 0.79, "charge": -0.86, "hydrogen_bonds_accepted": 0, "angle_from_the_leaving_atom": 64}, {"atoms": "Ge2–O4", "group": "OH", "length_ang": 1.782, "bond_order": 0.76, "charge": -0.87, "hydrogen_bonds_accepted": 0, "angle_from_the_leaving_atom": 68}, {"atoms": "Ge2–O7", "group": "OH", "length_ang": 1.76, "bond_order": 0.82, "charge": -0.88, "hydrogen_bonds_accepted": 0, "angle_from_the_leaving_atom": 162}], "other_changing_bonds": [{"atoms": "Sn5–H17", "length_ang": 2.012, "bond_order": 0.55}, {"atoms": "O6–H17", "length_ang": 1.238, "bond_order": 0.38}]}, {"point": "the products' complex", "molecules": "GeH₄O₄ + SnH₄ + 3 H₂O", "free_energy_at_25_C_kJ_per_mol": {"ωB97M-V": 31.2, "PBE0-D3(BJ)": 39.0, "r²SCAN-D4": 30.1, "LC-ωPBE-D3(BJ)": 29.7, "ωB97M-V in C-PCM": 30.6}, "energy_without_thermal_terms_by_ωB97M-V_kJ_per_mol": -13.9, "centre": "Ge2", "centre's_charge": 1.78, "centre's_neighbours": [{"atoms": "Ge2–Sn5", "group": "SnH₄, which leaves", "length_ang": 4.228, "bond_order": 0, "charge": 0.64}, {"atoms": "Ge2–O1", "group": "OH", "length_ang": 1.775, "bond_order": 0.78, "charge": -0.87, "hydrogen_bonds_accepted": 0}, {"atoms": "Ge2–O3", "group": "OH", "length_ang": 1.767, "bond_order": 0.79, "charge": -0.89, "hydrogen_bonds_accepted": 0}, {"atoms": "Ge2–O4", "group": "OH", "length_ang": 1.761, "bond_order": 0.81, "charge": -0.89, "hydrogen_bonds_accepted": 0}, {"atoms": "Ge2–O9", "group": "OH", "length_ang": 1.797, "bond_order": 0.71, "charge": -0.84, "hydrogen_bonds_accepted": 1}]}], "barrier": {"at_25_C_kJ_per_mol": {"ωB97M-V": 136.9, "PBE0-D3(BJ)": 126.8, "r²SCAN-D4": 116.0, "LC-ωPBE-D3(BJ)": 141.1, "ωB97M-V in C-PCM": 135.1}, "range_over_the_methods_kJ_per_mol": 25.1, "that_range_as_percent_of_ωB97M-V's_barrier": 18, "by_ωB97M-V_it_runs": "from the separate reactants to saddle 3", "its_parts_by_ωB97M-V_kJ_per_mol": {"energy_in_a_vacuum": 114.4, "the_continuum": -14.4, "zero_point_energy": -8.7, "thermal_enthalpy": -2.0, "minus_T_times_entropy": 47.6}, "the_same_rise_by_the_structures'_B3LYP-D4_kJ_per_mol": 141.6}, "rates": [{"celsius": 25, "barrier_by_ωB97M-V_kJ_per_mol": 136.9, "log10_of_the_rate_per_second_in_pure_water": {"ωB97M-V": -11.2, "PBE0-D3(BJ)": -9.4, "r²SCAN-D4": -7.5, "LC-ωPBE-D3(BJ)": -11.9, "ωB97M-V in C-PCM": -10.9}}, {"celsius": 80, "barrier_by_ωB97M-V_kJ_per_mol": 146.4, "log10_of_the_rate_per_second_in_pure_water": {"ωB97M-V": -8.8, "PBE0-D3(BJ)": -7.3, "r²SCAN-D4": -5.7, "LC-ωPBE-D3(BJ)": -9.5, "ωB97M-V in C-PCM": -8.5}}, {"celsius": 160, "barrier_by_ωB97M-V_kJ_per_mol": 160.2, "log10_of_the_rate_per_second_in_pure_water": {"ωB97M-V": -6.4, "PBE0-D3(BJ)": -5.1, "r²SCAN-D4": -3.8, "LC-ωPBE-D3(BJ)": -7.2, "ωB97M-V in C-PCM": -6.1}}], "net_reaction": {"about": "That bond's reaction with the neutral reagent, between separate molecules in the continuum with no explicit water, each at 1 mol/L but for water, which is pure. Against eight measured equilibria, ωB97M-V's net reactions are 28 kJ/mol (109%) too favourable for the four in which HF replaces a borate's OH, and 6 (47%) off on average for the rest.", "smiles": "O + [OH][Ge]([OH])([OH])[SnH3] >> [OH][Ge]([OH])([OH])[OH] + [SnH4]", "free_energy_at_25_C_kJ_per_mol": {"ωB97M-V": 2.7, "PBE0-D3(BJ)": 12.8, "r²SCAN-D4": 2.5, "LC-ωPBE-D3(BJ)": 2.1, "CCSD(T)": 7.1, "ωB97M-V in C-PCM": -9.0}, "energy_without_thermal_terms_by_ωB97M-V_kJ_per_mol": 20.0}, "other_saddles_or_held_points": {"about": "These are the structures' own B3LYP-D4 energies, with no thermal terms, above the reactants' complex. None is on the paths above.", "list": [{"between": ["intermediate 2", "a side reaction's product"], "is_a_saddle": true, "energy_kJ_per_mol": 126.9, "changing_bonds_ang": ["Ge–Sn 3.80"]}, {"between": ["intermediate 2", "an intermediate with the bond broken and a new group on the centre"], "is_a_saddle": true, "energy_kJ_per_mol": 136.5, "changing_bonds_ang": ["O–H 1.24", "O–H 1.18"]}, {"between": ["the reactants' complex", "intermediate 2"], "is_a_saddle": true, "energy_kJ_per_mol": 138.7, "changing_bonds_ang": ["Ge–Sn 3.38", "O–H 1.55", "O–H 1.36", "O–H 1.03", "O–H 1.10"]}]}, "starts_in_the_search": 8599, "series": ["M(OH)₃–M′H₃, in which what changes is the elements M and M′", "Ge(OH)₃–SnH₃ with each etchant"], "structures_ang": {"the separate cluster": ["O -2.094 -0.642 -0.150", "Ge -0.361 -0.566 0.392", "O 0.138 -2.298 0.310", "O -0.402 -0.466 2.198", "Sn 1.116 1.217 -0.856", "H -2.398 0.211 -0.502", "H 0.283 -2.593 -0.602", "H -0.485 0.450 2.508", "H 2.706 1.077 -0.251", "H 0.452 2.754 -0.523", "H 1.045 0.856 -2.523"], "the reactants' complex": ["O -1.297 0.659 0.273", "Ge 0.365 0.537 0.991", "O 1.108 -0.981 0.345", "O 0.166 -0.034 2.695", "Sn 1.695 2.753 0.542", "O 1.462 -0.539 -2.332", "O -0.954 0.756 -2.448", "O -0.467 -3.170 0.714", "O -2.715 -1.618 0.819", "H -1.846 -0.148 0.462", "H 1.308 -0.878 -0.623", "H -0.125 0.678 3.286", "H 3.242 2.576 1.241", "H 1.796 2.943 -1.152", "H 0.833 4.041 1.258", "H 2.177 0.102 -2.471", "H 0.627 -0.021 -2.456", "H -1.147 0.772 -1.477", "H -0.902 1.688 -2.710", "H -0.225 -3.565 1.566", "H 0.160 -2.411 0.594", "H -3.299 -1.881 0.092", "H -1.961 -2.260 0.791"], "saddle 1": ["O -0.310 1.568 0.280", "Ge -0.648 -0.199 0.761", "O 0.753 -1.346 0.428", "O 0.159 0.062 2.479", "Sn -3.033 -0.942 1.590", "O 0.576 0.124 -2.875", "O 3.149 -0.116 0.068", "O 1.737 1.617 -1.376", "O -1.125 -0.520 -1.167", "H -0.055 2.054 1.081", "H 0.628 -1.764 -0.438", "H -0.467 0.505 3.072", "H -3.357 -0.308 3.153", "H -3.109 -2.655 1.671", "H -4.250 -0.398 0.508", "H 0.970 1.723 -0.727", "H -0.174 -0.191 -2.187", "H 2.314 -0.604 0.298", "H 3.486 0.230 0.908", "H 1.233 0.873 -2.181", "H 2.390 1.052 -0.865", "H -1.975 -0.108 -1.388", "H 1.109 -0.658 -3.094"], "intermediate 1": ["O -0.387 1.630 -0.097", "Ge -0.733 -0.022 0.699", "O 0.735 -1.153 0.756", "O -0.122 0.805 2.325", "Sn -3.105 -0.732 1.597", "O 0.736 -0.317 -2.994", "O 3.047 0.143 0.236", "O 1.717 1.496 -1.509", "O -1.093 -0.596 -1.151", "H -0.222 2.273 0.611", "H 0.701 -1.748 -0.010", "H -0.284 0.220 3.080", "H -3.028 -1.136 3.264", "H -3.718 -2.085 0.732", "H -4.211 0.568 1.410", "H 0.852 1.636 -0.948", "H 0.012 -0.515 -2.311", "H 2.240 -0.356 0.541", "H 3.334 0.667 1.000", "H 1.429 0.771 -2.190", "H 2.346 1.025 -0.852", "H -1.530 -1.460 -1.151", "H 1.284 -1.116 -3.038"], "saddle 2": ["O -1.608 -0.278 0.445", "Ge -0.644 -0.198 -1.066", "O -1.511 0.248 -2.553", "O -0.218 -1.914 -1.346", "Sn -1.251 3.271 -0.489", "O 1.031 0.420 -0.854", "O 2.108 -0.874 1.179", "O 0.006 -0.902 2.616", "O 1.836 -3.100 -0.013", "H -1.999 0.594 0.638", "H -1.792 1.180 -2.497", "H -0.992 -2.476 -1.511", "H -1.868 4.460 -1.666", "H -2.365 3.780 0.809", "H 0.081 4.320 0.068", "H 1.019 1.391 -0.760", "H 1.092 -2.772 -0.580", "H 1.309 -0.870 1.838", "H 2.106 -1.816 0.748", "H -0.654 -0.668 1.919", "H -0.050 -0.194 3.277", "H 1.810 -0.275 0.425", "H 2.554 -3.327 -0.626"], "intermediate 2": ["O 0.824 -0.439 1.322", "Ge -0.235 0.922 0.859", "O 0.756 2.208 0.151", "O -1.292 0.436 -0.502", "Sn -2.658 -2.137 2.318", "O 1.481 1.933 -2.496", "O 0.296 -0.326 -2.452", "O 1.832 -1.685 -0.939", "O -1.152 1.559 2.229", "H 0.269 -1.140 1.753", "H 1.387 2.603 0.776", "H -1.898 -0.282 -0.183", "H -2.678 -1.451 0.631", "H -0.838 -2.176 2.304", "H -2.623 -0.456 3.014", "H 2.444 1.872 -2.597", "H 0.815 0.560 -2.574", "H 0.929 -0.945 -1.914", "H -0.430 -0.088 -1.790", "H 1.632 -2.633 -0.898", "H 1.537 -1.313 -0.072", "H 1.327 2.135 -1.542", "H -1.726 0.842 2.601"], "saddle 3": ["O -0.174 1.107 -0.597", "Ge 1.135 -0.057 -0.237", "O 2.307 0.732 0.829", "O 0.447 -1.544 0.463", "Sn -0.062 0.461 3.855", "O -1.875 1.471 1.357", "O 2.076 -0.491 -1.660", "O -1.501 0.324 -2.770", "O 0.495 -1.332 -3.746", "H -0.701 0.832 -1.407", "H 2.053 0.681 1.774", "H -0.201 -1.347 1.162", "H -0.107 -1.185 4.466", "H 1.675 0.526 3.501", "H -0.015 1.312 5.391", "H -2.604 0.835 1.234", "H -1.235 1.072 2.338", "H 1.522 -0.809 -2.416", "H -1.243 1.338 0.573", "H -0.867 -0.311 -3.177", "H -2.280 -0.206 -2.541", "H 0.829 -1.120 -4.632", "H 0.328 -2.288 -3.760"], "the products' complex": ["O -1.027 -2.286 1.990", "Ge -0.233 -1.530 0.595", "O -1.456 -0.676 -0.354", "O 0.523 -2.890 -0.230", "Sn -1.997 2.035 2.031", "O -0.420 1.335 -1.844", "O 1.896 -1.998 -2.387", "O 2.151 0.516 -1.288", "O 1.099 -0.424 1.081", "H -1.496 -1.631 2.533", "H -1.076 0.060 -0.909", "H 1.011 -2.602 -1.049", "H -3.468 1.567 1.293", "H -1.264 0.677 2.776", "H -2.311 3.227 3.222", "H -0.936 2.682 0.854", "H -0.605 2.137 -1.330", "H 1.333 -1.928 -3.173", "H 2.056 -1.067 -2.101", "H 2.964 1.042 -1.253", "H 0.545 1.175 -1.718", "H 1.938 0.263 -0.359", "H 0.771 0.316 1.620"]}, "run_times": ["search by a learned potential (OrbMol-v2) plus a model of solvation, 3 runs (11 to 23 atoms): 81 to 1,629 s each on 16 vCPUs (AMD EPYC).", "convergence of saddles, with the descents to their ends, by B3LYP-D4 in C-PCM water, in PySCF, 8 runs (23 atoms): 399 to 1,755 s each on 8 vCPUs (AMD EPYC, Intel Xeon).", "relaxation of the lowest candidates by B3LYP-D4 in C-PCM water, in PySCF, 4 runs (23 atoms): 219 to 584 s each on 8 vCPUs (Intel Xeon).", "vibrations by B3LYP-D4 in C-PCM water, in PySCF, 7 runs (23 atoms): 546 to 819 s each on 16 vCPUs (AMD EPYC, Intel Xeon).", "def2-TZVPD single points in PySCF, in four functionals in SMD water, and in ωB97M-V also in C-PCM and a vacuum, 14 runs (3 to 23 atoms): 18 to 953 s each on 4 vCPUs (AMD EPYC, Intel Xeon).", "relaxation of the lowest candidates by B3LYP-D4 in C-PCM water, in PySCF, 5 runs (3 to 12 atoms): 13 to 164 s each on 4 vCPUs (AMD EPYC, Intel Xeon).", "vibrations by B3LYP-D4 in C-PCM water, in PySCF, 5 runs (3 to 12 atoms): 7 to 258 s each on 4 vCPUs (AMD EPYC, Intel Xeon).", "search by a learned potential (OrbMol-v2) plus a model of solvation, 3 runs (3 to 9 atoms): 10 to 198 s each on 4 vCPUs (AMD EPYC, Intel Xeon)."]}